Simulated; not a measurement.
{"formula": "K2CmF7", "space_group": "C2/c", "property": "electric field gradients and quadrupole couplings", "method": {"name": "r²SCAN", "program": "dft", "known_error": "In our tests on 74 crystals, none a known magnet or with a U, 83 quadrupole couplings lay typically 10% from the measured ones, but small ones can be far off, and in four salts with nearly degenerate d orbitals Fe's Mössbauer splittings were mostly 1.6 to 3 times too large."}, "notes": ["The gradients are for atoms at rest. Vzz is the tensor's principal value of largest size. A coupling is the size of eQVzz/h, for the isotope's tabulated quadrupole moment Q (Stone, IAEA, INDC(NDS)-0833, 2021). A site's number counts its element's sites in the structure's order.", "Spin–orbit coupling is left out, which can move the gradients at and beside Cm. In our tests it moved some heavy elements' by next to nothing, and Bi's in Bi₂Se₃ by over half.", "The gradients are those of the magnetic state, whose order, uneven filling of the orbitals or slight distortion can give a site a gradient or an asymmetry that the structure's symmetry forbids. Where it makes a site's atoms differ, the largest is given. An NQR line leaves out the hyperfine field of that order, which would split it.", "The remaining notes are on the crystal's structure and ground state.", "Nearly all the compounds of Cm from which the hull is built are copies of like elements' compounds, so a missing competing phase is likelier than usual.", "A partly filled 5f shell has several states in r²SCAN, and a calculation can end in one that is up to 0.1 eV per atom above the lowest, with another gap and another ranking of the magnetic orders.", "The ground state's moments on curium are the spins alone, without the orbital moments that spin–orbit coupling brings. The real moments on curium, and their order, may be quite different, or they may vanish.", "r²SCAN puts the filled 5f levels of curium too high and the empty ones too low, so the real gap may be much wider than r²SCAN's, as it was by 1.5 to 2 eV in our tests of three dioxides.", "r²SCAN can choose the wrong magnetic order, or give one to a crystal that really has none."], "caution": "Some of these results are doubtful; see the notes after them.", "structure": {"cell": {"a": 13.659, "b": 6.647, "c": 8.009, "beta": 125.49}, "sites": [["K", "8f", 0.1728, 0.0126, 0.2376], ["Cm", "4e", 0, 0.5202, 0.25], ["F", "4e", 0, 0.8448, 0.25], ["F", "8f", 0.0774, 0.3673, 0.0719], ["F", "8f", 0.1101, 0.2585, 0.4342], ["F", "8f", 0.1821, 0.4003, 0.8732]], "relaxed_in": "r²SCAN", "starting_structure": "a guess, made by putting other elements into another crystal's structure, with its cell estimated from like compounds, by learned potentials and a fit to DFT's volumes"}, "values": {"sites": {"K": {"Vzz_1e21_V_per_m2": -0.89, "asymmetry": 0.96, "Vzz_axis": "at 64° to its shortest bond (to F)", "isotope": "39K", "quadrupole_coupling_size_MHz": 1.3, "highest_NQR_line_MHz": 0.741}, "Cm": {"Vzz_1e21_V_per_m2": null}, "F1": {"Vzz_1e21_V_per_m2": 13.8, "asymmetry": 0.16}, "F2": {"Vzz_1e21_V_per_m2": 6.03, "asymmetry": 0.52}, "F3": {"Vzz_1e21_V_per_m2": 6.39, "asymmetry": 0.49}, "F4": {"Vzz_1e21_V_per_m2": 12.3, "asymmetry": 0.16}}}, "ground_state": {"method": "r²SCAN", "program": "dft", "energy_above_hull_meV_per_atom": 53, "magnetic_order": "ferromagnetic"}, "notes_on_the_results": {"notes": ["In 10²¹ V/m², Vzz comes out as +47.4 (asymmetry 0.64) at Cm. That isn't given as a value, since the f shell may be partly filled, and this calculation can't be relied on for which of its orbitals are filled.", "Where the asymmetry is near 1, Vzz's sign and axis say little."]}, "run_times": {"this_property": ["r²SCAN single point with electric field gradients (20 atoms, 144 k-points, spin-polarised): 32 s on 16 vCPUs (AMD EPYC)."]}}